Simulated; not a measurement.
{"formula": "Ti2Ge3Si", "space_group": "C222_1", "property": "vacancy", "of": {"defect": "Si vacancy", "charge": 0}, "method": {"name": "r²SCAN supercell, relaxed in a fixed cell", "program": "dft", "known_error": "In 25 pure metals the vacancy's energy was 0.3 eV from the measured one on average and up to 1.1 eV off; no alloy or metallic compound was checked, and of magnetic compounds only two oxides, whose O vacancies were 0.3 and 0.9 eV too high."}, "notes": ["It is in a supercell of 48 atoms that repeats every 9.9 Å.", "In the compound the chemical potential of Si is at most its element's, and wherever it is lower, the vacancy costs less by as much."], "values": {"formation_energy_with_its_atom_put_in_its_element_eV": 1.69, "the_same_with_no_atom_moved_eV": 1.94, "element_as": "Si (space group Fd-3m)", "change_of_net_moment_muB": 0.0}, "structure": {"cell": {"a": 4.967, "b": 8.526, "c": 8.701}, "sites": [["Ti", "4a", 0.2468, 0, 0], ["Ti", "4b", 0, 0.2484, 0.25], ["Ge", "4b", 0, 0.5824, 0.25], ["Ge", "8c", 0.2443, 0.1661, 0.5032], ["Si", "4b", 0, 0.9156, 0.25]], "relaxed_in": "r²SCAN", "starting_structure": "an ordered model of a disordered alloy, made by putting other elements into a structure from the Materials Project or the Crystallography Open Database and relaxing it with the learned potential PET-OMat"}, "ground_state": {"method": "r²SCAN", "program": "dft", "energy_above_hull_meV_per_atom": 77, "magnetic_order": "none"}, "notes_on_the_results": {"notes": ["Relaxing moves the nearest atoms: 5 Ge by 0.05 to 0.19 Å inwards; 5 Ti by 0.06 Å outwards on average.", "The final run's finer k-points lowered the vacancy's energy by 0.10 eV, which is included. A learned potential (PET-OMat) gave DFT its first guess, and found no other low minimum by pushing the atoms around this vacancy."]}, "run_times": {"this_property": ["The learned potential PET-OMat, relaxations of a supercell with a vacancy (47 atoms, 1 defect position): 20 s on 16 vCPUs (AMD EPYC).", "r²SCAN relaxation in a fixed cell, 2 runs (3×3×3 k-mesh): 42 s (47 atoms, 4 steps) and 42 s (48 atoms, 5 steps) on 16 vCPUs (AMD EPYC).", "r²SCAN single point, 5 runs: from 19 s (12 atoms, 864 k-points) to 3.3 min (47 atoms, 6×6×6 k-mesh) on 16 vCPUs, summing to 6.5 min.", "r²SCAN single point (12 atoms, 108 k-points): 12 s on 4 vCPUs (AMD EPYC).", "Together these used 2.2 vCPU-hours.", "Its runs, timed or not, include those on the perfect crystal, but not any shared ones behind its element's energy."]}}